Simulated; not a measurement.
{"formula": "BaMnSe3", "space_group": "C2/c", "property": "phonon spectrum", "method": {"name": "harmonic phonons by finite displacements in r²SCAN+rVV10", "program": "Our DFT code for the forces and phonopy 4.13 for the interpolation, with our own scripts for the force constants and sums", "known_error": "In our tests of r²SCAN, 11 of 136 crystals with a measured structure had an imaginary mode, and in 7 crystals whose lowest mode was at 20i to 73i cm⁻¹, VASP's lay within 9 cm⁻¹ of it."}, "notes": ["The force constants are from frozen waves at 6 distinct wavevectors, on a superlattice that is at least 12 Å across. The softest waves were calculated again with more k-points.", "The band gap in r²SCAN+rVV10 is too small for Born charges, so the LO–TO splitting is left out near Γ, and the top of each band of modes may be too low. So may the highest frequency, and any gap between the bands may be too wide or not be real.", "The zone's boundary is listed only where a wave doubles the cell.", "r²SCAN can invent an imaginary mode in a magnetic metal: in our test it gave a stable ferromagnet (hcp Co) a large one, in two programs.", "The k-points can move a metal's low modes far: in our tests a denser mesh raised one by half in one metal, and made a large imaginary one real in another.", "The dispersion's lines are in the reciprocal axes of the conventional cell, and run from Γ up to the wave that doubles the primitive cell. A point with * is interpolated, which is least sure for the lowest branches, and can make a real mode imaginary. Without the LO–TO splitting, its longitudinal modes may be too low at ζ = 0, and any interpolated point is less sure.", "A negative frequency is an imaginary one.", "Wavevectors q are in the reciprocal axes of the conventional cell. After ≡ comes the shortest equivalent one.", "The remaining notes are on the crystal's structure and ground state.", "r²SCAN+rVV10 can choose the wrong magnetic order, or give one to a crystal that really has none."], "caution": "Some of these results are doubtful; see the notes after them.", "values": {"has_imaginary_modes": true, "most_imaginary_frequency_cm-1": -15, "most_imaginary_at": "q = (1, 0, 0) ≡ (0, 1, 0)", "highest_frequency_cm-1": 275, "optical_frequencies_at_gamma_cm-1": [42, 44, 53, 53, 63, 69, 73, 82, 104, 110, 110, 111, 116, 118, 121, 130, 142, 157, 157, 169, 177, 190, 194, 204, 252, 263, 274], "frequencies_at_zone_boundary_cm-1": {"q = (1, 0, 0) ≡ (0, 1, 0)": [-15, 39, 39, 47, 56, 66, 75, 79, 82, 84, 93, 104, 107, 111, 115, 115, 118, 123, 129, 129, 154, 160, 166, 176, 186, 190, 204, 251, 261, 270], "q = (0, 0, 1/2)": [22, 22, 30, 30, 59, 59, 64, 64, 69, 69, 73, 73, 104, 104, 128, 128, 132, 132, 136, 136, 146, 146, 178, 178, 231, 231, 241, 241, 263, 263], "q = (1/2, 1/2, 0)": [25, 42, 44, 46, 52, 64, 70, 74, 81, 85, 90, 105, 108, 110, 113, 114, 121, 122, 130, 131, 154, 160, 171, 177, 184, 194, 204, 251, 262, 272], "q = (1, 0, 1/2) ≡ (0, 1, 1/2)": [34, 34, 59, 59, 64, 64, 69, 69, 79, 79, 86, 86, 97, 97, 123, 123, 132, 132, 142, 142, 147, 147, 172, 172, 225, 225, 236, 236, 252, 252], "q = (1/2, 1/2, 1/2)": [37, 40, 51, 54, 58, 60, 66, 75, 76, 83, 84, 87, 100, 100, 122, 123, 133, 135, 137, 140, 148, 152, 172, 172, 226, 228, 237, 245, 248, 250]}, "dispersion_cm-1": {"(ζ, 0, 0)": {"ζ = 0": [0, 0, 0, 42, 44, 53, 53, 63, 69, 73, 81, 104, 110, 110, 111, 116, 118, 121, 130, 142, 157, 157, 169, 177, 190, 194, 204, 252, 263, 274], "ζ = 1/2*": [25, 43, 46, 50, 58, 59, 73, 75, 75, 78, 92, 107, 109, 109, 113, 117, 119, 121, 129, 130, 157, 159, 170, 177, 183, 194, 204, 253, 262, 270], "ζ = 1": [-15, 39, 39, 47, 56, 66, 75, 79, 82, 84, 93, 104, 107, 111, 115, 115, 118, 123, 129, 129, 154, 160, 166, 176, 186, 190, 204, 251, 261, 270]}, "(0, ζ, 0)": {"ζ = 0": [0, 0, 0, 42, 44, 53, 53, 63, 69, 73, 81, 104, 110, 110, 111, 116, 118, 121, 130, 142, 157, 157, 169, 177, 190, 194, 204, 252, 263, 274], "ζ = 1/2*": [-11, 27, 40, 45, 51, 59, 61, 69, 76, 80, 83, 107, 111, 111, 111, 112, 121, 124, 130, 133, 155, 161, 167, 177, 189, 190, 204, 254, 262, 271], "ζ = 1": [-15, 39, 39, 47, 56, 66, 75, 79, 82, 84, 93, 104, 107, 111, 115, 115, 118, 123, 129, 129, 154, 160, 166, 176, 186, 190, 204, 251, 261, 270]}, "(0, 0, ζ)": {"ζ = 0": [0, 0, 0, 42, 44, 53, 53, 63, 69, 73, 81, 104, 110, 110, 111, 116, 118, 121, 130, 142, 157, 157, 169, 177, 190, 194, 204, 252, 263, 274], "ζ = 5/24*": [-9, 6, 39, 40, 51, 54, 56, 63, 67, 73, 79, 87, 91, 120, 120, 121, 121, 129, 133, 135, 151, 156, 171, 185, 196, 206, 224, 249, 260, 275], "ζ = 1/4*": [-8, 7, 38, 44, 51, 55, 61, 63, 66, 73, 80, 84, 87, 120, 122, 122, 123, 130, 132, 137, 149, 154, 173, 184, 201, 211, 230, 248, 259, 275], "ζ = 1/2": [22, 22, 30, 30, 59, 59, 64, 64, 69, 69, 73, 73, 104, 104, 128, 128, 132, 132, 136, 136, 146, 146, 178, 178, 231, 231, 241, 241, 263, 263]}}, "density_of_states": {"bin_width_cm-1": 20, "percent_of_modes": [1, 5, 11, 16, 9, 9, 15, 7, 6, 4, 4, 4, 6, 4], "percent_imaginary": 0.1}, "mean_frequency_cm-1": null, "zero_point_energy_meV_per_atom": null, "vibrational_entropy_J_per_K_mol_atoms": null, "isochoric_heat_capacity_J_per_K_mol_atoms": null}, "structure": {"cell": {"a": 6.94, "b": 11.936, "c": 6.115, "beta": 97.02}, "sites": [["Ba", "4e", 0, 0.3296, 0.25], ["Mn", "4a", 0, 0, 0], ["Se", "4e", 0, 0.8345, 0.25], ["Se", "8f", 0.2476, 0.0797, 0.2839]], "relaxed_in": "r²SCAN+rVV10", "starting_structure": "a calculated one from the Open Quantum Materials Database"}, "ground_state": {"method": "r²SCAN+rVV10", "program": "our DFT code", "energy_above_hull_meV_per_atom": 26, "magnetic_order": "antiferromagnetic"}, "notes_on_the_results": {"notes": ["With so small a gap the electrons are smeared by 0.15 eV, as a metal's are, which can put some of them across it.", "There are imaginary modes at 1 of the 6 wavevectors that were calculated. The lowest calculated mode is 15i cm⁻¹ at the zone-boundary point q = (1, 0, 0) ≡ (0, 1, 0). It has 77% of its kinetic energy on Se and 14% on Mn, and moves the atoms mostly along c. Se moves furthest. So the crystal, as calculated, would probably distort at 0 K, unless zero-point motion prevents it. Heat can make such a structure stable, which harmonic phonons can't show.", "The sums over the modes don't count as values, since they need every mode to be real. With every imaginary mode, which is 0.1% of all, taken as a real one of the same size, the sums over the zone give a mean frequency of 126 cm⁻¹, a zero-point energy of 23.4 meV per atom, and at 298 K an entropy of 42.0 and a heat capacity of 24.0 J/(K·mol of atoms).", "It's calculated as a metal, without LO–TO splitting, so if the real crystal has a gap, the top of each band of modes may be too low.", "The forces are those of its calculated antiferromagnetic order at 0 K.", "The remaining notes are on the crystal's structure and ground state.", "Calculated moments can open a gap as narrow as this crystal's in one that is really a metal, as r²SCAN's do in TaSe₂, though a real gap may also be wider."]}, "run_times": {"this_property": ["Our DFT code, r²SCAN+rVV10 single point, 99 runs (spin-polarised): from 28 s (20 atoms, 128 k-points) to 15 min (20 atoms, 320 k-points) on 16 vCPUs, summing to 6.4 h.", "phonopy, phonon spectrum and thermal properties from given force constants (10 atoms): 1 s on 4 vCPUs (Intel Xeon).", "phonopy, phonon density of states from given force constants (10 atoms): 2 s on 4 vCPUs (Intel Xeon).", "phonopy, phonon dispersion from given force constants (10 atoms): 2 s on 4 vCPUs (Intel Xeon).", "Together these used 102 vCPU-hours."]}}